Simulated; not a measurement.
{"formula": "Mg7Ga5Sn", "space_group": "Imm2", "property": "Bader charges", "method": {"name": "r²SCAN, with Bader's analysis of the density", "program": "our DFT code", "known_error": "In our tests on over 100 crystals, our DFT code's and VASP's mean charges of an element differed by 0.01 e in the median, and by about 0.3 e at most, in perchlorates, where our DFT code's match a calculation with all the electrons."}, "notes": ["Sites are numbered by element in the order of the structure's list, and are given only where an element's atoms differ by 0.05 e or more.", "A Bader charge is not an oxidation state: in a salt it's usually smaller, and in an alloy it also counts how the atoms share the space.", "Our own script averages the atoms' charges, and gives any maximum of the density on a bond between two like atoms of a non-metal or metalloid to those atoms.", "Electrons between the atoms, as in an electride, count as an atom's unless the density has a maximum there.", "The values leave out spin–orbit coupling."], "structure": {"cell": {"a": 5.49, "b": 9.664, "c": 10.063}, "sites": [["Mg", "2a", 0, 0, 0], ["Mg", "2a", 0, 0, 0.2957], ["Mg", "2b", 0, 0.5, 0.3673], ["Mg", "4d", 0, 0.3232, 0.12], ["Mg", "4d", 0, 0.3381, 0.6322], ["Ga", "2b", 0, 0.5, 0.8861], ["Ga", "8e", 0.2478, 0.2496, 0.3782], ["Sn", "2a", 0, 0, 0.6967]], "relaxed_in": "r²SCAN", "starting_structure": "a calculated one from the Alexandria database"}, "values": {"mean_charges_e": {"Mg": 1.25, "Ga": -1.54, "Sn": -1.08}, "charges_of_unlike_sites_e": {"Mg1": 0.8, "Mg2": 1.41, "Mg3": 1.12, "Mg4": 1.4, "Mg5": 1.33, "Ga1": -1.18, "Ga2": -1.63}, "mean_basin_volumes_Å3": {"Mg": 9.9, "Ga": 31.8, "Sn": 38.8}}, "ground_state": {"method": "r²SCAN", "program": "our DFT code", "energy_above_hull_meV_per_atom": 144, "magnetic_order": "none"}, "run_times": {"this_property": ["Our DFT code, r²SCAN single point with Bader charges (13 atoms, 375 k-points): 24 s on 16 vCPUs (AMD EPYC)."]}}